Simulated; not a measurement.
{"formula": "RbCdAuSe2", "space_group": "Cmme", "property": "orbital make-up of the electronic states", "method": {"name": "r²SCAN+rVV10, with Löwdin's projections of the states", "program": "our DFT code", "known_error": "In our tests on 61 crystals, our DFT code and VASP agreed within 0.05 eV on a centre and 1 point on a share nine times in ten, but another choice of orbitals often changes a share by 10 to 60% of itself, and typically moves a centre by 0.1 eV, or by 0.3 for an early metal's d and 0.7 for a metal's p."}, "notes": ["Our DFT code projects the states on free atoms' orbitals, made orthogonal by Löwdin's method, and our own script averages over energy, so counts and shares are approximate.", "A shell's centre is the mean energy of the middle 80% of its filled states, over all its element's atoms, and its marks are the means around their 10% and 90% points. Its count includes its share of the bonds, so a formally empty shell has one too.", "In our tests against measurement (in arXiv:1505.05245 and arXiv:2007.11150), r²SCAN put the d states of Zn and Cd 1.6 to 3.2 eV too high.", "Energies are from the valence-band top, and states are counted down to −12 eV, or −17 for Rb 4p, Cd 4d and Se 4p. A shell may have gaps between its marks, so its centre is a mean and needn't be a level. Weight in a distant band can pull a mark far out, and the centre too.", "The shares of the highest filled and the lowest empty state are means over any states that are degenerate with them. Those within 0.3 eV can differ, since a flatter band nearby can outweigh that state.", "These states are calculated without spin–orbit coupling, which would split Au 5d, Rb 4p and Se 4p.", "The remaining notes are on the crystal's structure and ground state.", "The gap in r²SCAN+rVV10 is typically 20 to 30% too narrow, by our tests."], "caution": "Some of these results are doubtful; see the notes after them.", "values": {"filled_shells": {"Rb 4p": {"electrons_per_atom": 6.0, "centre_eV": -11.09, "lower_mark_eV": -11.2, "upper_mark_eV": -11.0}, "Cd 4d": {"electrons_per_atom": 10.0, "centre_eV": -8.23, "lower_mark_eV": -8.4, "upper_mark_eV": -8.1}, "Au 5d": {"electrons_per_atom": 9.6, "centre_eV": -3.08, "lower_mark_eV": -4.6, "upper_mark_eV": -1.4}, "Se 4p": {"electrons_per_atom": 5.0, "centre_eV": -2.25, "lower_mark_eV": -4.8, "upper_mark_eV": -0.6}}, "shares_within_0.3_eV_of_the_valence_band_top_percent": {"Se 4p": 68, "Au 5d": 22, "Cd 4d": 2, "the rest": 8}, "shares_within_0.3_eV_of_the_conduction_band_bottom_percent": {"Se 4p": 20, "Au 5d": 8, "the rest": 73}, "shares_of_the_highest_filled_state_percent": {"Se 4p": 78, "Au 5d": 17, "Cd 4d": 3, "the rest": 2}, "shares_of_the_lowest_empty_state_percent": {"Se 4p": 15, "Au 5d": 12, "the rest": 73}}, "structure": {"cell": {"a": 6.567, "b": 14.188, "c": 6.124}, "sites": [["Rb", "4g", 0, 0.25, 0.2732], ["Cd", "4a", 0.25, 0, 0], ["Au", "4d", 0, 0, 0.5], ["Se", "8m", 0, 0.1196, 0.7842]], "relaxed_in": "r²SCAN+rVV10", "starting_structure": "a calculated one, made by putting other elements into a structure from the Materials Project or the Crystallography Open Database and relaxing it with the learned potential PET-OMat"}, "ground_state": {"method": "r²SCAN+rVV10", "program": "our DFT code", "energy_above_hull_meV_per_atom": 0, "magnetic_order": "none"}, "notes_on_the_results": {"notes": ["The highest energy at which Rb 4p holds most of the states is −11.01 eV, and the next band begins 2.35 eV above that.", "The rest of the states lies in shells that aren't named, such as most elements' outer s, or in no orbital, as between the atoms. At the conduction-band bottom it is so large that the named shells are a poor description. Most metals' empty p shells aren't projected on, so their neighbours' counts and shares take in part of that weight."]}, "run_times": {"this_property": ["Our DFT code, r²SCAN+rVV10 single point with density of states (10 atoms, 100 k-points, 900-point k-mesh for the density of states): 42 s on 16 vCPUs (Intel Xeon)."]}}